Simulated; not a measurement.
{"material": "amorphous In₄₉Sn₃₉Si₁₂ oxide", "family": "amorphous oxide semiconductors", "design": {"base": "In", "second": "Si", "second_percent": 12, "third": "Sn", "third_percent": 39, "fourth": null, "fourth_percent": 0}, "nominal_atomic_percent": {"In": 17.79, "O": 63.7, "Si": 4.36, "Sn": 14.16}, "method": "One cell of this glass, which learned potentials quenched from the melt and DFT then relaxed. One cell's values scatter about the glass's. Springs kept the hot anions from pairing. So fast a quench leaves more disorder than a real glass has, and the composition may really crystallise or unmix. VASP then calculated the cells in r²SCAN+rVV10 at one k-point, without spin. A cell counts as relaxed if no force is over 0.15 eV/Å. A learned potential proposes how the ions follow a strain or a field, and directions in which it slides are pinned. That can leave one cell's modulus a fifth too high. The moduli are Voigt's averages, an upper bound. Neighbours are counted within 1.32 times the cation's usual distance to its three nearest anions, and their means are over the cations. The mean bond length averages each kind of bond's median. The formation energy is from the elements' crystals and molecules, whose runs had their own cutoff and k-meshes, with no correction. The electrons' responses are plain r²SCAN's. ε∞ is from our DFT code, by perturbation theory on a 3×3×3 mesh, with the cells as VASP had relaxed them. The ions' part of κ is VASP's, with Born charges from a finite field at one k-point. The spectrum is VASP's, of independent electrons on a 3×3×3 mesh, with the empty bands raised by HSE06's shift. Tauc's line is fitted where α is 30,000 to 200,000 per cm, and no gap is given where it ends well below the cells' lowest transitions. The index is at 633 nm, from our DFT code's ε∞, with that spectrum's dispersion.", "check_against_measurements": {"summary": "Against measurements on dense films and bulk glasses of oxides and oxynitrides, this method's mean error, and its root-mean-square error in a change, were: density 1% low and 5% (45 cases); Young's modulus 18% low and 21% (29 cases); index 1% high and 3% (34 cases); dielectric constant κ 3% low and 37% (76 cases); Tauc gap 13% low and 23% (31 cases, and 1 with no value). Over amorphous materials of all sorts, they were 1% high and 2% for 50 bond lengths, and 1% high and 13% for 53 coordination numbers. No formation energy or thermal conductivity was compared. Those cases had ε∞ from VASP's finite field at one k-point, so the index and κ with our DFT code's ε∞ haven't been compared with measurements.", "properties": {"density": {"bar": "met", "least_change_taken_as_resolved": "12%"}, "Young's modulus": {"bar": "missed, with an error in a change of 21% (23% among films), against a bar of 11% and 64% for predicting no change", "least_change_taken_as_resolved": "26%"}, "refractive index": {"bar": "missed, with an error in a change of 4.1% among films, against a bar of 3.5% and 19% for predicting no change", "least_change_taken_as_resolved": "7%"}, "dielectric constant κ": {"bar": "missed, with an error in a change of 37% (45% among films), against a bar of 15% and 90% for predicting no change", "least_change_taken_as_resolved": "57%"}, "mean bond length": {"bar": "missed, with an error in a change of 2.7% among films, against a bar of 2% and 22% for predicting no change", "least_change_taken_as_resolved": "4%"}, "mean coordination number": {"bar": "missed, with an error in a change of 13% (15% among films), against a bar of 10% and 69% for predicting no change", "least_change_taken_as_resolved": "17%"}}}, "atoms_in_the_cell": {"In": 18, "O": 65, "Si": 4, "Sn": 15}, "density_g_per_cm3": 6.18, "youngs_modulus_gpa": 97.367, "mean_coordination": 5.568, "mean_bond_length_angstrom": 2.085, "formation_energy_ev_per_atom": -1.889, "static_dielectric_constant": 12.965, "refractive_index": 2.071, "tauc_gap_ev": 2.375, "bulk_modulus_gpa": 101.487, "shear_modulus_gpa": 36.328, "electronic_dielectric_constant": 4.077, "hse06_gap_between_levels_at_gamma_ev": 2.185, "failures": [], "structure_from_the_learned_potential": {"cubic_cell_side_angstrom": 11.047, "positions_angstrom": {"In": [[3.647, 2.666, 8.217], [9.983, 5.322, 1.108], [0.578, 1.176, 2.506], [7.329, 1.016, 8.726], [7.136, 8.746, 8.096], [1.179, 4.939, 7.329], [6.598, 3.413, 6.438], [9.18, 5.529, 8.996], [1.743, 10.655, 8.54], [4.928, 10.845, 6.875], [1.84, 4.633, 2.433], [7.723, 7.429, 3.89], [0.161, 7.059, 3.815], [6.197, 4.343, 3.215], [10.724, 0.09, 10.826], [0.368, 3.104, 10.079], [7.384, 10.498, 0.645], [2.881, 5.104, 10.526]], "O": [[1.566, 0.285, 0.922], [2.466, 7.365, 10.885], [10.509, 3.804, 8.143], [3.661, 9.614, 5.662], [9.485, 10.027, 5.605], [0.182, 9.597, 9.489], [10.721, 4.905, 3.143], [8.755, 0.846, 10.374], [3.957, 6.251, 9.099], [6.405, 7.255, 9.465], [2.075, 0.852, 5.149], [8.521, 3.852, 2.101], [7.556, 1.133, 2.008], [3.588, 0.561, 2.927], [7.501, 5.036, 7.855], [9.762, 9.971, 1.228], [3.248, 0.69, 7.764], [8.335, 2.395, 7.336], [4.981, 8.954, 7.96], [9.572, 7.149, 5.051], [10.733, 1.424, 6.935], [9.497, 7.4, 2.476], [7.555, 3.434, 4.567], [0.622, 10.455, 3.624], [2.357, 3.355, 6.516], [10.113, 3.814, 5.756], [7.534, 9.405, 3.223], [9.087, 7.789, 8.131], [5.544, 3.078, 1.672], [6.823, 6.195, 2.415], [2.322, 8.372, 8.402], [8.441, 6.022, 10.915], [4.267, 7.055, 3.646], [3.079, 9.193, 2.224], [7.135, 10.614, 7.028], [2.069, 3.959, 9.009], [0.75, 9.686, 6.674], [4.943, 4.195, 7.499], [6.786, 2.507, 10.472], [0.795, 1.222, 9.481], [5.656, 1.737, 7.564], [7.881, 8.443, 0.675], [10.541, 7.535, 0.293], [0.75, 6.85, 6.494], [9.489, 3.822, 10.526], [3.578, 6.496, 6.223], [5.37, 0.094, 1.144], [6.848, 10.228, 9.672], [5.879, 4.942, 10.739], [5.972, 0.282, 4.698], [0.211, 6.078, 9.058], [7.147, 8.248, 5.789], [3.638, 5.278, 1.397], [10.484, 1.951, 0.991], [3.345, 10.028, 10.18], [0.954, 4.553, 0.486], [5.611, 5.265, 4.992], [10.156, 1.594, 4.011], [3.052, 4.778, 4.263], [1.779, 2.734, 3.118], [1.5, 6.684, 2.339], [1.737, 8.299, 4.526], [4.943, 7.812, 0.551], [4.888, 2.643, 4.214], [4.133, 3.068, 10.366]], "Si": [[9.883, 2.791, 7.011], [5.539, 3.346, 0.051], [9.463, 8.392, 1.174], [4.127, 5.928, 4.803]], "Sn": [[0.042, 0.261, 5.401], [4.121, 8.235, 9.625], [2.929, 2.695, 4.741], [2.444, 8.106, 6.391], [10.18, 8.289, 6.57], [2.613, 10.122, 4.019], [5.762, 5.511, 8.686], [3.424, 10.733, 0.979], [0.797, 7.776, 9.853], [9.458, 3.469, 3.915], [5.61, 1.163, 2.905], [3.384, 7.257, 1.864], [6.714, 6.786, 0.459], [8.512, 2.411, 0.636], [7.504, 10.107, 5.073]]}}, "structure_relaxed_by_dft": {"cubic_cell_side_angstrom": 11.034, "positions_angstrom": {"In": [[3.633, 2.659, 8.205], [9.972, 5.325, 1.111], [0.574, 1.178, 2.505], [7.317, 1.012, 8.719], [7.121, 8.735, 8.083], [1.174, 4.93, 7.317], [6.591, 3.402, 6.427], [9.156, 5.516, 8.982], [1.737, 10.644, 8.53], [4.926, 10.834, 6.857], [1.838, 4.638, 2.44], [7.682, 7.397, 3.906], [0.151, 7.053, 3.814], [6.177, 4.342, 3.207], [10.713, 0.086, 10.818], [0.37, 3.105, 10.069], [7.378, 10.484, 0.642], [2.873, 5.101, 10.522]], "O": [[1.571, 0.301, 0.915], [2.459, 7.365, 10.879], [10.502, 3.8, 8.131], [3.675, 9.601, 5.643], [9.482, 10.001, 5.595], [0.171, 9.581, 9.482], [10.714, 4.896, 3.155], [8.746, 0.831, 10.361], [3.949, 6.248, 9.096], [6.408, 7.241, 9.446], [2.073, 0.848, 5.139], [8.508, 3.856, 2.095], [7.557, 1.141, 2.014], [3.597, 0.57, 2.929], [7.487, 5.038, 7.821], [9.76, 9.957, 1.244], [3.249, 0.682, 7.756], [8.32, 2.395, 7.338], [4.967, 8.934, 7.939], [9.547, 7.129, 5.058], [10.715, 1.416, 6.919], [9.468, 7.366, 2.48], [7.537, 3.41, 4.55], [0.624, 10.436, 3.611], [2.338, 3.343, 6.503], [10.088, 3.815, 5.748], [7.529, 9.377, 3.221], [9.074, 7.781, 8.127], [5.53, 3.064, 1.669], [6.796, 6.185, 2.404], [2.316, 8.362, 8.396], [8.434, 6.023, 10.899], [4.264, 7.079, 3.649], [3.081, 9.196, 2.211], [7.144, 10.607, 7.02], [2.072, 3.963, 8.995], [0.753, 9.68, 6.675], [4.925, 4.186, 7.479], [6.778, 2.492, 10.454], [0.788, 1.223, 9.463], [5.652, 1.734, 7.547], [7.872, 8.433, 0.674], [10.54, 7.523, 0.313], [0.755, 6.841, 6.489], [9.469, 3.816, 10.503], [3.584, 6.493, 6.224], [5.374, 0.099, 1.14], [6.816, 10.211, 9.661], [5.871, 4.924, 10.709], [5.97, 0.277, 4.686], [0.2, 6.072, 9.041], [7.109, 8.241, 5.787], [3.644, 5.276, 1.405], [10.471, 1.955, 0.99], [3.339, 10.022, 10.171], [0.951, 4.554, 0.492], [5.638, 5.295, 4.984], [10.138, 1.585, 4.012], [3.078, 4.775, 4.257], [1.779, 2.736, 3.118], [1.504, 6.688, 2.347], [1.728, 8.292, 4.526], [4.938, 7.808, 0.544], [4.895, 2.645, 4.226], [4.118, 3.037, 10.353]], "Si": [[9.869, 2.786, 7.004], [5.527, 3.33, 0.044], [9.45, 8.378, 1.189], [4.141, 5.939, 4.8]], "Sn": [[0.046, 0.249, 5.393], [4.115, 8.231, 9.615], [2.934, 2.689, 4.735], [2.454, 8.104, 6.387], [10.179, 8.267, 6.572], [2.615, 10.108, 4.007], [5.746, 5.506, 8.658], [3.43, 10.74, 0.975], [0.791, 7.761, 9.844], [9.443, 3.459, 3.905], [5.62, 1.169, 2.903], [3.386, 7.259, 1.862], [6.704, 6.778, 0.451], [8.504, 2.412, 0.631], [7.504, 10.092, 5.065]]}}, "run_times": ["r²SCAN response to a field in our DFT code, 4 runs (99 to 102 atoms): 26 to 32 s each on one H100."]}